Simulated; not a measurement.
{"formula": "CoAm2O4", "space_group": "P-1", "property": "Bader charges", "method": {"name": "r²SCAN+U (U = 2.3 eV on Co), with Bader's analysis of the density", "program": "our DFT code", "known_error": "In our tests on over 100 crystals, our DFT code's and VASP's mean charges of an element differed by 0.01 e in the median, and by about 0.3 e at most, in perchlorates, where our DFT code's match a calculation with all the electrons."}, "notes": ["Sites are numbered by element in the order of the structure's list, and are given only where an element's atoms differ by 0.05 e or more.", "A Bader charge is not an oxidation state: in a salt it's usually smaller, and in an alloy it also counts how the atoms share the space.", "Our own script averages the atoms' charges, and gives any maximum of the density on a bond between two like atoms of a non-metal or metalloid to those atoms.", "Electrons between the atoms, as in an electride, count as an atom's unless the density has a maximum there.", "The values leave out spin–orbit coupling.", "The remaining notes are on the crystal's structure and ground state.", "The crystal's structure is within 0.1 Å of space group C2/m.", "Nearly all the compounds of Am from which the hull is built are copies of like elements' compounds, so a missing competing phase is likelier than usual.", "A partly filled 5f shell has several states in r²SCAN, and a calculation can end in one that is up to 0.1 eV per atom above the lowest, with another gap and another ranking of the magnetic orders. In our tests against measurement, r²SCAN bound trivalent americium too weakly, by about 0.8 eV for each Am atom, and tetravalent by 0.4. So it can make americium divalent where it really isn't.", "The ground state's moments on americium are the spins alone, without the orbital moments that spin–orbit coupling brings. In trivalent americium, the usual kind, the orbital moment cancels the spin, so americium may really have no moment.", "r²SCAN puts the filled 5f levels of americium too high and the empty ones too low, which can close a gap, and then makes its magnetic order unreliable.", "r²SCAN+U can choose the wrong magnetic order, or give one to a crystal that really has none.", "With a U, an order of the d orbitals can distort a crystal far more than it really does."], "caution": "The crystal's structure or ground state is in some doubt; see the notes after the results.", "structure": {"cell": {"a": 3.865, "b": 6.822, "c": 7.583, "alpha": 106.12, "beta": 90.31, "gamma": 106.42}, "sites": [["Co", "1a", 0, 0, 0], ["Co", "1b", 0, 0, 0.5], ["Am", "2i", 0.3528, 0.7038, 0.1739], ["Am", "2i", 0.3626, 0.7297, 0.6794], ["O", "1d", 0.5, 0, 0], ["O", "1f", 0.5, 0, 0.5], ["O", "2i", 0.033, 0.0634, 0.266], ["O", "2i", 0.1711, 0.3618, 0.6324], ["O", "2i", 0.1768, 0.3482, 0.0402]], "relaxed_in": "r²SCAN+U (U = 2.3 eV on Co)", "starting_structure": "a guess, made by putting other elements into another crystal's structure, with its cell estimated from like compounds, by learned potentials and a fit to DFT's volumes"}, "values": {"mean_charges_e": {"Co": 1.38, "Am": 1.97, "O": -1.33}, "charges_of_unlike_sites_e": {"Am1": 2.02, "Am2": 1.92, "O1": -1.31, "O2": -1.32, "O3": -1.29, "O4": -1.38, "O5": -1.33}, "mean_basin_volumes_Å3": {"Co": 8.0, "Am": 18.0, "O": 12.0}}, "ground_state": {"method": "r²SCAN+U", "program": "our DFT code", "energy_above_hull_meV_per_atom": 188, "magnetic_order": "ferrimagnetic"}, "notes_on_the_results": {"notes": ["The remaining notes are on the crystal's structure and ground state.", "The crystal's relaxation began in space group C2/m with 14 atoms in the primitive cell, and didn't keep that symmetry.", "One compound that might be among its lowest competing phases, Co₃Am₄O₁₀ (structure by analogy, space group P2_1/c, with 68 atoms in its primitive cell), went uncalculated, so the energy above the hull may be too low.", "Another structure of this formula, one built by analogy in space group P2_1/c, lies 39 meV per atom below the crystal.", "The lowest calculated mixture of competing phases rests on the fitted energy of Co, with which that metal's compounds are usually off by 0.1 eV for each of its atoms, and seldom by over 0.3. Alloys and other metal-rich compounds of Co are left out in r²SCAN+U, and one of them might lower the mixture.", "The crystal comes out as a metal with its U, which suits insulators: a U favours moments, and an order of charges or orbitals that would open a gap can be missed.", "Spin–orbit coupling takes the ground state's density of states at the Fermi level from 0.40 to 0.63 per eV per atom. So large a change may come from a sharp peak, and is then unreliable."]}, "run_times": {"this_property": ["Our DFT code, r²SCAN+U single point with Bader charges (14 atoms, 546 k-points, spin-polarised): 4.0 min on 16 vCPUs (Intel Xeon)."]}}